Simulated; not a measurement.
{"formula": "NpIBr3", "space_group": "Pmma", "property": "refractive index and optical absorption", "method": {"name": "r²SCAN+rVV10 by independent particles, moved to HSE06's gap, without excitons, local fields, phonons or spin–orbit coupling", "program": "dft", "known_error": "We have no test on magnets, and in our tests on 54 other crystals with direct gaps over 1.2 eV, it missed the refractive index measured below the gap by 3% on average."}, "notes": ["Spin–orbit coupling, which is left out, splits a partly filled f shell, and may change the gap and this spectrum markedly.", "The onsets share the error of HSE06's gap. We have no test on such magnets, and in our tests on four magnetic dioxides of actinides HSE06 missed the measured gap by 0.3 eV on average.", "The remaining notes are on the crystal's structure and ground state.", "A partly filled 5f shell has several states in r²SCAN, and a calculation can end in one that is up to 0.1 eV per atom above the lowest, with another gap and another ranking of the magnetic orders.", "The ground state's moments on neptunium are the spins alone, without the orbital moments that spin–orbit coupling brings. The real moments on neptunium, and their order, may be quite different, or they may vanish.", "r²SCAN puts the filled 5f levels of neptunium too high and the empty ones too low, so the real gap may be much wider than r²SCAN's, as it was by 1.5 to 2 eV in our tests of three dioxides.", "r²SCAN+rVV10 can choose the wrong magnetic order, or give one to a crystal that really has none."], "caution": "Some of these results are doubtful; see the notes after them.", "structure": {"cell": {"a": 9.138, "b": 4.273, "c": 9.435}, "sites": [["Np", "2e", 0.25, 0, 0.2315], ["I", "2e", 0.25, 0, 0.538], ["Br", "2e", 0.25, 0, 0.9501], ["Br", "4j", 0.0438, 0.5, 0.2315]], "relaxed_in": "r²SCAN+rVV10", "starting_structure": "a calculated one from the Alexandria database"}, "values": {"refractive_index_at_long_wavelengths": 2.11, "electronic_permittivity": 4.46, "refractive_index_at_589_nm": 2.4, "refractive_index_at_589_nm_by_polarisation": {"along a": 2.07, "along b": 2.27, "along c": 2.8}, "birefringence_at_long_wavelengths": 0.394, "birefringence_at_589_nm": 0.723, "abbe_number": null, "onset_of_direct_absorption_at_1_per_μm_eV": 2.13, "onset_above_band_gap_eV": 0.44, "onset_of_direct_absorption_at_10_per_μm_eV": 2.75, "direct_absorption_at_589_nm_per_μm": 0.69, "efficiency_of_an_ideal_solar_cell_0.5_μm_thick_by_direct_absorption_percent": 16.5}, "ground_state": {"method": "r²SCAN+rVV10", "program": "dft", "energy_above_hull_meV_per_atom": 100, "magnetic_order": "antiferromagnetic", "kind_of_order_is_decided_in_this_method": false}, "notes_on_the_results": {"notes": ["Every transition is moved up by 0.86 eV, which makes the least direct gap 1.87 eV, as in HSE06. The band gap in HSE06 is 1.70 eV, and without phonons nothing is absorbed between the two.", "The transition across r²SCAN+rVV10's least direct gap is forbidden or nearly so: its Kane energy 2|p|²/m is under 0.01 eV. No transition at that point up to 3.0 eV higher has a mean Kane energy of 1 eV.", "Some polarisation reaches 1 per μm at 2.05 eV, and at 2.15 eV all of them do, a spread of 0.10 eV. By axis, it is first reached at 2.05 eV along a, 2.13 eV along b and 2.15 eV along c. In between, the strongest absorption falls back to 1.5 per μm, at 2.13 eV.", "Up to 9 eV, the mean ε₂, smoothed by 0.1 eV, has peaks of 2.5 at 2.9 eV, 3.2 at 4.5 eV, 3.4 at 5.3 eV and 3.3 at 6.0 eV.", "Light of 589 nm lies above the direct gap, so the index there is the real part of a complex one, which we haven't tested and which can change fast with the wavelength. The mean index rises by 0.1576 from 656 to 486 nm, for an Abbe number of 8.9, which doesn't count, since the crystal absorbs at or near those wavelengths.", "Sunlight (AM1.5G) offers 22.5 mA/cm² above the band gap of 1.70 eV, of which a film 500 nm thick on a mirror, with no reflection at its front, absorbs 13.0 by direct transitions. With only the radiative loss of a perfect absorber with that gap, a film's efficiency would be 16.5%.", "In a magnet one shift for all transitions is crude, and those within an ion's own shell, which colour many such crystals, are missing. Its magnetic order, with its orbitals, has less symmetry than the given structure, and so adds to any difference between polarisations. Domains, or warmth, would average that part out. Local fields would lower the index and the absorption most for light polarised perpendicular to its chains. With Np, spin–orbit coupling could lower the edge by anything from almost nothing to about 1.2 eV, and no value from this spectrum is corrected for that. If p, d or f levels of Np and I form a band edge, spin–orbit coupling mixes them, which can brighten a weak or forbidden transition, though not one that parity forbids, and can shrink the spread between polarisations. r²SCAN+rVV10 misplaces the f levels of Np, so the transitions from or to them are unreliable.", "The order of its spins splits polarisations that the given structure makes alike, so the spread of the onsets is unsure, and the birefringence may owe something to that order.", "The remaining notes are on the crystal's structure and ground state.", "Its orders lie further apart than couplings of spins could put them, mostly by their fillings of the 5f orbitals, so the order is in doubt."]}, "run_times": {"this_property": ["HSE06 single point with band energies, with its SCF unconverged, 2 runs (20 atoms, 18 k-points, bands at 8 k-points, spin-polarised): 1.8 to 4.2 min each on 32 vCPUs (Intel Xeon).", "PBEsol+U single point, 2 runs (20 atoms, 4 k-points, spin-polarised): 31 to 89 s each on 4 vCPUs (Intel Xeon).", "PBEsol+U single point (20 atoms, 4 k-points, spin-polarised): 1.9 min on 16 vCPUs (Intel Xeon).", "PBEsol+U search for the lowest filling of the orbitals (20 atoms, 4 k-points, spin-polarised, light settings): 6.4 min on 4 vCPUs (Intel Xeon).", "HSE06 single point with band energies (20 atoms, 18 k-points, bands at 8 k-points, spin-polarised): 16 min on 32 vCPUs (Intel Xeon).", "r²SCAN+rVV10 single point with independent-particle optics, 2 runs (20 atoms, 60 k-points, spin-polarised): 3.2 min (1 k-point for the optics, 82 empty bands) and 49 min (172 empty bands, k·p interpolation between the k-points) on 16 vCPUs.", "Together these used 27 vCPU-hours."]}}